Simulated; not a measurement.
{"formula": "Zn3ScGaO6", "space_group": "R3m", "property": "electronic permittivity and Born charges", "method": {"name": "HSE06 perturbation theory, with the ions held, on the structure from r²SCAN", "program": "dft", "known_error": "In our tests of HSE06 on 19 crystals without moments, the electronic permittivity was typically 2% from the measured one, and at worst 35% too low."}, "notes": ["Those differ slightly, which adds to the error of any difference between the runs, and can by itself fail a check.", "The indices and the reflectance, at normal incidence, hold well below the gap and above the vibrations, and the polarisability is by Clausius and Mossotti's relation. A single permittivity is a mean over directions, and the single index and the reflectance follow from the mean electronic permittivity. The principal indices are listed lowest first, and the birefringence is their spread.", "Tensors have x along a and y in the plane of a and b, and a Born tensor is that of the atom at its site's listed position, with a row for each direction of the field. An element's sites are numbered in the structure's order.", "The structure's stability wasn't tested in HSE06.", "The remaining notes are on the crystal's structure and ground state.", "The gap of an oxide of Zn, Cd, In or tetravalent Sn in r²SCAN is often half the real one."], "caution": "Some of these results are doubtful; see the notes after them.", "structure": {"cell": {"a": 3.256, "c": 41.267}, "sites": [["Zn", "3a", 0, 0, 0], ["Zn", "3a", 0, 0, 0.1263], ["Zn", "3a", 0, 0, 0.5225], ["Sc", "3a", 0, 0, 0.2613], ["Ga", "3a", 0, 0, 0.3965], ["O", "3a", 0, 0, 0.0633], ["O", "3a", 0, 0, 0.174], ["O", "3a", 0, 0, 0.3487], ["O", "3a", 0, 0, 0.4445], ["O", "3a", 0, 0, 0.57], ["O", "3a", 0, 0, 0.9527]], "relaxed_in": "r²SCAN", "starting_structure": "a calculated one, made by putting other elements into a structure from the Materials Project or the Crystallography Open Database and relaxing it with the learned potential PET-OMat"}, "values": {"electronic_permittivity": 3.71, "refractive_index": 1.93, "principal_refractive_indices": [1.916, 1.93, 1.93], "birefringence": 0.014, "reflectance_below_the_gap": 0.1, "electronic_polarisability_Å3_per_formula_unit": 14.3, "electronic_permittivity_tensor": [[3.72, 0, 0], [0, 3.72, 0], [0, 0, 3.67]], "born_charges_e": [{"site": "Zn1", "mean": 2.13, "tensor": [[2.02, 0, 0], [0, 2.02, 0], [0, 0, 2.36]]}, {"site": "Zn2", "mean": 2.11, "tensor": [[2.02, 0, 0], [0, 2.02, 0], [0, 0, 2.29]]}, {"site": "Zn3", "mean": 2.11, "tensor": [[2.08, 0, 0], [0, 2.08, 0], [0, 0, 2.19]]}, {"site": "Sc", "mean": 3.67, "tensor": [[4.13, 0, 0], [0, 4.13, 0], [0, 0, 2.75]]}, {"site": "Ga", "mean": 3.04, "tensor": [[2.86, 0, 0], [0, 2.86, 0], [0, 0, 3.4]]}, {"site": "O1", "mean": -2.11, "tensor": [[-2.26, 0, 0], [0, -2.26, 0], [0, 0, -1.79]]}, {"site": "O2", "mean": -2.08, "tensor": [[-2.07, 0, 0], [0, -2.07, 0], [0, 0, -2.09]]}, {"site": "O3", "mean": -2.07, "tensor": [[-2.01, 0, 0], [0, -2.01, 0], [0, 0, -2.19]]}, {"site": "O4", "mean": -2.07, "tensor": [[-2.01, 0, 0], [0, -2.01, 0], [0, 0, -2.2]]}, {"site": "O5", "mean": -2.37, "tensor": [[-2.38, 0, 0], [0, -2.38, 0], [0, 0, -2.36]]}, {"site": "O6", "mean": -2.36, "tensor": [[-2.36, 0, 0], [0, -2.36, 0], [0, 0, -2.35]]}]}, "ground_state": {"method": "r²SCAN", "program": "dft", "energy_above_hull_meV_per_atom": 24, "magnetic_order": "none"}, "notes_on_the_results": {"notes": ["The field's k-mesh was a little too coarse. So HSE06's response is corrected by two thirds of the change that r²SCAN shows from that mesh to a converged one, since HSE06's electronic permittivity changed by about that share in our tests. Uncorrected, the mean electronic permittivity is 3.68."]}, "run_times": {"this_property": ["HSE06 single point (11 atoms, 49 k-points): 13 s on 16 vCPUs (AMD EPYC).", "HSE06 DFPT permittivity and Born charges with their ground state (11 atoms, 49 k-points): 8.2 min on 16 vCPUs (AMD EPYC).", "r²SCAN DFPT permittivity and Born charges with their ground state (11 atoms, 49 k-points): 76 s on 4 vCPUs (AMD EPYC).", "r²SCAN DFPT permittivity and Born charges with their ground state (11 atoms, 128 k-points, further k-points of its own for the field's response): 39 s on 4 vCPUs (Intel Xeon 6975P-C).", "Together these used 2.4 vCPU-hours."]}}